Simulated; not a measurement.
{"series": "C2H2* + O* → CHC* + OH*, on the clean faces of conductors", "what_changes": "the face", "about": "These values are gathered from the members' own records, and the series may have further members that aren't given here. A pair of members is compared in the methods that have both. The methods disagree on it if two put it in opposite orders, each by more than any stated margin, and it's otherwise too close to tell if one is within that margin. Signs are counted likewise. A percentage is null where the mean size is within the margin. Agreement between methods doesn't show that they're right.", "quantities": [{"quantity": "the reaction's energy, in eV", "methods_and_checks": ["Plane-wave PAW DFT. rev-vdW-DF2 made the structures and vibrations, from starts that learned potentials proposed, and r²SCAN+rVV10, optB88-vdW and RPBE are single points on those structures. optB88-vdW is close kin to rev-vdW-DF2, so their agreement shows little, and RPBE has no dispersion, so it binds large fragments too weakly. A star marks what is adsorbed. Each fragment is alone in its cell on a clean face, where a film that grows is crowded and rough. Energies are electronic, with no zero-point energy unless they say so. Against 9 binding energies of H, O and small molecules on Ru, Rh and Ir, derived from measurements, the mean absolute error was 0.33 eV (29% of the mean size) in rev-vdW-DF2, 0.49 (43%) in r²SCAN+rVV10, 0.33 (29%) in optB88-vdW and 0.29 (25%) in RPBE. In rev-vdW-DF2, all of them were too strong. RPBE's error is mostly that of NH₃ and two alkanes, which it binds too weakly or not at all. In rev-vdW-DF2, 7 differences between them of over 0.2 eV (0.61 on average) were 25% off, and 100% had the right sign. So rev-vdW-DF2 missed our pass mark (0.2 eV and 25%, with differences under 50% off and 85% right in sign). Trends between faces are barely tested. No measured case had a halogen, a precursor or a large ligand, or was on Mo or a compound."], "members": [{"member": "Co(0001)", "rev-vdW-DF2": 0.56, "r²SCAN+rVV10": 0.44, "optB88-vdW": 0.57, "RPBE": 0.58}, {"member": "Cu(111)", "rev-vdW-DF2": 0.07, "r²SCAN+rVV10": 0.02, "optB88-vdW": 0.07, "RPBE": 0.11}, {"member": "Ir(100)", "rev-vdW-DF2": 0.18, "r²SCAN+rVV10": 0.09, "optB88-vdW": 0.23, "RPBE": 0.19}, {"member": "Ir(111)", "rev-vdW-DF2": 0.82, "r²SCAN+rVV10": 0.75, "optB88-vdW": 0.86, "RPBE": 0.81}, {"member": "Ir(211)", "rev-vdW-DF2": -0.07, "r²SCAN+rVV10": -0.11, "optB88-vdW": -0.02, "RPBE": -0.1}, {"member": "Mo(110)", "rev-vdW-DF2": 1.08, "r²SCAN+rVV10": 1.09, "optB88-vdW": 1.1, "RPBE": 1.12}, {"member": "Mo(111)", "rev-vdW-DF2": 0.3, "r²SCAN+rVV10": 0.25, "optB88-vdW": 0.27, "RPBE": 0.05}, {"member": "Mo(321)", "rev-vdW-DF2": 0.47, "r²SCAN+rVV10": 0.48, "optB88-vdW": 0.5, "RPBE": 0.47}, {"member": "Ni(111)", "rev-vdW-DF2": 0.54, "r²SCAN+rVV10": 0.32, "optB88-vdW": 0.52, "RPBE": 0.57}, {"member": "Pt(111)", "rev-vdW-DF2": 0.69, "r²SCAN+rVV10": 0.65, "optB88-vdW": 0.74, "RPBE": 0.69}, {"member": "Rh(100)", "rev-vdW-DF2": 0.07, "r²SCAN+rVV10": 0.02, "optB88-vdW": 0.11, "RPBE": -0.01}, {"member": "Rh(111)", "rev-vdW-DF2": 0.56, "r²SCAN+rVV10": 0.46, "optB88-vdW": 0.65, "RPBE": 0.69}, {"member": "Rh(211)", "rev-vdW-DF2": -0.54, "r²SCAN+rVV10": -0.64, "optB88-vdW": -0.5, "RPBE": -0.58}, {"member": "Ru(0001)", "rev-vdW-DF2": 0.66, "r²SCAN+rVV10": 0.65, "optB88-vdW": 0.68, "RPBE": 0.66}, {"member": "Ru(10-11)", "rev-vdW-DF2": 0.33, "r²SCAN+rVV10": 0.25, "optB88-vdW": 0.35, "RPBE": 0.4}, {"member": "Ru(10-15)", "rev-vdW-DF2": -0.14, "r²SCAN+rVV10": -0.14, "optB88-vdW": -0.17, "RPBE": -0.21}, {"member": "W(110)", "rev-vdW-DF2": 1.28, "r²SCAN+rVV10": 1.3, "optB88-vdW": 1.29, "RPBE": 1.31}], "agreement": {"margin": 0.05, "all methods but RPBE": {"on_each_member's_sign": {"agree": 14, "disagree": 0, "too_close_to_tell": 3}, "on_each_pair's_order": {"agree": 124, "disagree": 1, "too_close_to_tell": 11}}, "all methods": {"on_each_member's_sign": {"agree": 13, "disagree": 0, "too_close_to_tell": 4}, "on_each_pair's_order": {"agree": 122, "disagree": 3, "too_close_to_tell": 11}}, "r²SCAN+rVV10 against rev-vdW-DF2": {"on_each_member's_sign": {"agree": 15, "disagree": 0, "too_close_to_tell": 2}, "on_each_pair's_order": {"agree": 126, "disagree": 1, "too_close_to_tell": 9}, "mean_difference": -0.0576, "mean_absolute_difference_as_percent_of_the_mean_size": 12.7, "mean_absolute_difference_in_changes_between_members_as_percent_of_their_mean_size": 12.6}, "optB88-vdW against rev-vdW-DF2": {"on_each_member's_sign": {"agree": 16, "disagree": 0, "too_close_to_tell": 1}, "on_each_pair's_order": {"agree": 127, "disagree": 0, "too_close_to_tell": 9}, "mean_difference": 0.0229, "mean_absolute_difference_as_percent_of_the_mean_size": 6.6, "mean_absolute_difference_in_changes_between_members_as_percent_of_their_mean_size": 6.8}, "RPBE against rev-vdW-DF2": {"on_each_member's_sign": {"agree": 15, "disagree": 0, "too_close_to_tell": 2}, "on_each_pair's_order": {"agree": 126, "disagree": 2, "too_close_to_tell": 8}, "mean_difference": -0.00647, "mean_absolute_difference_as_percent_of_the_mean_size": 10.2, "mean_absolute_difference_in_changes_between_members_as_percent_of_their_mean_size": 15.5}}}, {"quantity": "the barrier, as the rise from the reactants to the highest of them, the top and the products, in eV", "methods_and_checks": ["Plane-wave PAW DFT. rev-vdW-DF2 made the structures and vibrations, from starts that learned potentials proposed, and r²SCAN+rVV10, optB88-vdW and RPBE are single points on those structures. optB88-vdW is close kin to rev-vdW-DF2, so their agreement shows little, and RPBE has no dispersion, so it binds large fragments too weakly. A star marks what is adsorbed. Each fragment is alone in its cell on a clean face, where a film that grows is crowded and rough. Energies are electronic, with no zero-point energy unless they say so. Against 15 barriers of small molecules on Ru, Rh, Ir and NiAl, derived from measurements (three are those of functionals that match molecular beams, one of them RPBE), the mean absolute error was 0.41 eV (46% of the mean size) in rev-vdW-DF2, 0.50 (55%) in r²SCAN+rVV10, 0.35 (39%) in optB88-vdW and 0.16 (18%) in RPBE. On average rev-vdW-DF2 put the 7 from the gas 0.56 eV (77%) too low, the 5 splittings on the surface 0.29 eV (31%) too low and the 3 recombinations 0.28 eV (22%) too high. In rev-vdW-DF2, 29 differences between them of over 0.2 eV (0.87 on average) were 58% off, and 86% had the right sign. So rev-vdW-DF2 missed our pass mark (0.2 eV and 25%, with differences under 50% off and 85% right in sign). RPBE met it. Trends between faces are barely tested. No measured case had a halogen, a precursor or a large ligand, or was on Mo or a silicide."], "members": [{"member": "Co(0001)", "rev-vdW-DF2": 1.45, "r²SCAN+rVV10": 1.37, "optB88-vdW": 1.51, "RPBE": 1.48}, {"member": "Cu(111)", "rev-vdW-DF2": 1.14, "r²SCAN+rVV10": 1.25, "optB88-vdW": 1.17, "RPBE": 1.14}, {"member": "Ir(100)", "rev-vdW-DF2": 1.32, "r²SCAN+rVV10": 1.34, "optB88-vdW": 1.37, "RPBE": 1.39}, {"member": "Ir(111)", "rev-vdW-DF2": 1.72, "r²SCAN+rVV10": 1.82, "optB88-vdW": 1.75, "RPBE": 1.74}, {"member": "Ir(211)", "rev-vdW-DF2": 1.93, "r²SCAN+rVV10": 2.06, "optB88-vdW": 1.94, "RPBE": 1.97}, {"member": "Mo(110)", "rev-vdW-DF2": 1.74, "r²SCAN+rVV10": 1.82, "optB88-vdW": 1.82, "RPBE": 1.81}, {"member": "Mo(111)", "rev-vdW-DF2": 1.22, "r²SCAN+rVV10": 1.26, "optB88-vdW": 1.26, "RPBE": 1.09}, {"member": "Mo(321)", "rev-vdW-DF2": 1.38, "r²SCAN+rVV10": 1.5, "optB88-vdW": 1.48, "RPBE": 1.51}, {"member": "Ni(111)", "rev-vdW-DF2": 1.58, "r²SCAN+rVV10": 1.49, "optB88-vdW": 1.61, "RPBE": 1.6}, {"member": "Pt(111)", "rev-vdW-DF2": 1.45, "r²SCAN+rVV10": 1.57, "optB88-vdW": 1.48, "RPBE": 1.44}, {"member": "Rh(100)", "rev-vdW-DF2": 1.27, "r²SCAN+rVV10": 1.37, "optB88-vdW": 1.31, "RPBE": 1.29}, {"member": "Rh(111)", "rev-vdW-DF2": 1.75, "r²SCAN+rVV10": 1.8, "optB88-vdW": 1.84, "RPBE": 1.84}, {"member": "Rh(211)", "rev-vdW-DF2": 1.28, "r²SCAN+rVV10": 1.33, "optB88-vdW": 1.3, "RPBE": 1.3}, {"member": "Ru(0001)", "rev-vdW-DF2": 1.82, "r²SCAN+rVV10": 1.92, "optB88-vdW": 1.88, "RPBE": 1.84}, {"member": "Ru(10-11)", "rev-vdW-DF2": 1.31, "r²SCAN+rVV10": 1.36, "optB88-vdW": 1.32, "RPBE": 1.36}, {"member": "Ru(10-15)", "rev-vdW-DF2": 1.55, "r²SCAN+rVV10": 1.61, "optB88-vdW": 1.58, "RPBE": 1.64}, {"member": "W(110)", "rev-vdW-DF2": 1.89, "r²SCAN+rVV10": 2.02, "optB88-vdW": 1.97, "RPBE": 1.97}], "agreement": {"margin": 0.05, "all methods but RPBE": {"on_each_member's_sign": {"agree": 17, "disagree": 0}, "on_each_pair's_order": {"agree": 111, "disagree": 2, "too_close_to_tell": 23}}, "all methods": {"on_each_member's_sign": {"agree": 17, "disagree": 0}, "on_each_pair's_order": {"agree": 109, "disagree": 3, "too_close_to_tell": 24}}, "r²SCAN+rVV10 against rev-vdW-DF2": {"on_each_member's_sign": {"agree": 17, "disagree": 0}, "on_each_pair's_order": {"agree": 114, "disagree": 2, "too_close_to_tell": 20}, "mean_difference": 0.0641, "mean_absolute_difference_as_percent_of_the_mean_size": 5.5, "mean_absolute_difference_in_changes_between_members_as_percent_of_their_mean_size": 23.7}, "optB88-vdW against rev-vdW-DF2": {"on_each_member's_sign": {"agree": 17, "disagree": 0}, "on_each_pair's_order": {"agree": 119, "disagree": 0, "too_close_to_tell": 17}, "mean_difference": 0.0465, "mean_absolute_difference_as_percent_of_the_mean_size": 3.1, "mean_absolute_difference_in_changes_between_members_as_percent_of_their_mean_size": 10.7}, "RPBE against rev-vdW-DF2": {"on_each_member's_sign": {"agree": 17, "disagree": 0}, "on_each_pair's_order": {"agree": 117, "disagree": 1, "too_close_to_tell": 18}, "mean_difference": 0.0359, "mean_absolute_difference_as_percent_of_the_mean_size": 3.4, "mean_absolute_difference_in_changes_between_members_as_percent_of_their_mean_size": 20.2}}}]}